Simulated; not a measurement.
{"formula": "Mo2GaC", "space_group": "P6_3/mmc", "property": "optical response and colour of a metal", "method": {"name": "r²SCAN", "program": "dft", "known_error": "In our tests on 21 metals, its reflectance near 633 nm missed the measured one by 4 percentage points in the median, but by 19 to 28 in copper, TiN and AuAl₂, and in an earlier test by 38 in VN."}, "notes": ["The spectrum is that of independent particles, without local fields or spin–orbit coupling. The free electrons' damping isn't calculated, but taken as 0.1 eV. The transitions between bands are smeared by 0.1 eV, and their lifetimes, which would smooth peaks and dips, are left out.", "A reflectance is a flat surface's at normal incidence, and the colour is that of its mirror reflection in daylight. They and ε are means over polarisations. The film is free-standing and has that mean ε, and the sunlight is AM1.5G. The sphere is far smaller than the wavelength, and a value for a range is a mean over photon energy. The dip is the lowest clear local minimum from 390 to 750 nm, and its place is only rough.", "The lowest plasmon is taken as the first energy at which ε₁ rises through zero with an ε₂ under 2, or under 5 if that zero is sharp. The strongest peak of energy loss can lie far higher. Over 8 eV ε₁ often grazes zero, so the plasmon can be many eV wide, and another zero could have counted. Its energy hasn't been tested against measurement."], "values": {"unscreened_plasma_energy_of_free_electrons_eV": 5.22, "least_unscreened_plasma_energy_over_polarisations_eV": 3.69, "polarisation_of_plasmon_and_onset": "across c", "lowest_plasmon_eV": 22.98, "interband_onset_eV": null, "reflectance_percent": {"450 nm": 44, "550 nm": 41, "633 nm": 58, "650 nm": 60}, "permittivity_at_633_nm": {"ε1": -2.1, "ε2": 13}, "dip_in_reflectance": {"wavelength_nm": 530, "reflectance_percent": 40}, "interband_ε2": {"0.5 eV": 41, "0.75 eV": 24, "1 eV": 27, "1.25 eV": 40, "1.5 eV": 30, "2 eV": 12, "3 eV": 20, "5 eV": 8.3}, "plasmonic_quality_−ε1/ε2_at_633_nm": 0.16, "colour_CIELAB": {"L*": 73, "a*": 12, "b*": 0, "C*": 12}, "sunlight_absorbed_by_an_opaque_piece_percent": 42, "daylight_through_a_10_nm_film_percent": 35, "width_of_hyperbolic_range_eV": 0.0, "absorption_of_a_small_sphere_in_water_um2_per_um3": {"400 to 700 nm": 13, "700 to 1350 nm": 4.4}, "mean_interband_ε2_from_800_to_2500_nm": 31}, "structure": {"cell": {"a": 3.056, "c": 13.089}, "sites": [["Mo", "4f", "1/3", "2/3", 0.5889], ["Ga", "2c", "1/3", "2/3", 0.25], ["C", "2a", 0, 0, 0]], "relaxed_in": "r²SCAN", "starting_structure": "a calculated one from the Materials Project"}, "ground_state": {"method": "r²SCAN", "program": "dft", "energy_above_hull_meV_per_atom": 46, "magnetic_order": "none"}, "notes_on_the_results": {"notes": ["The free electrons' plasma energy is 5.22 eV (5.8 across c and 3.7 along c). The plasmon is given for light polarised across c, where the crystal conducts best. That polarisation's ε₁ first rises through zero at 1.04 eV, but with an ε₂ of 26 that is too damped to count as a plasmon. The lowest zero that is sharp, or has little loss, is the plasmon at 22.98 eV.", "Up to 8 eV, the mean ε₂ of the transitions between bands has local peaks of 40 at 1.3 eV, 22 at 3.1 eV, 17 at 4.1 eV and 16 at 6.0 eV. For light polarised across c, the ε₂ of the transitions between bands is already over 1 at 0.3 eV, the lowest energy that is looked at, so no onset is given. A clear window, in which it stays under 1 just above the plasmon, is looked for only where the plasmon lies under 5 eV.", "At 633 nm, by axis, ε is −9.2 + 11i across c and 12 + 16i along c. Depending on the polarisation, it reflects 65% across c and 44% along c, a contrast of 21 points.", "Between 0.5 and 5 eV, a small sphere of it in water absorbs with its most prominent peak at 4.84 eV, where its cross-section for each volume is 50 μm² per μm³ and ε is −1.4 + 8.7i for the polarisation that absorbs most. The sphere's plasmon needs ε₁ near −3.5 and a small ε₂.", "From 1.44 eV to 2.22 eV, ε₁ is negative for one polarisation and positive for another, and that is the widest of several such stretches. But to count as hyperbolic it has to be larger in size than ε₂ in both, and no such range is 0.05 eV wide. Within that stretch it comes nearest at 1.97 eV, where ε is −8.7 + 11i across c and 12 + 16i along c."]}, "run_times": {"this_property": ["r²SCAN single point with independent-particle optics (8 atoms, 784 k-points, 54 empty bands): 6.1 min on 4 vCPUs (Intel Xeon)."]}}